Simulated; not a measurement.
{"formula": "Sr2InGaO5", "space_group": "Cmc2_1", "property": "lattice thermal conductivity", "of": {"temperature_K": 600}, "method": {"name": "the phonons' Boltzmann equation with three-phonon, four-phonon and isotope scattering, and wave-like tunnelling between branches, on forces from r²SCAN", "program": "The DFT code, phono3py 4.13 and FourPhonon 1.3, with our own scripts for the force constants", "known_error": "In our test of r²SCAN near 300 K on 7 crystals with such strongly damped phonons, it was typically a factor of 1.4 from the measured value, and mostly too low."}, "notes": ["The crystal is taken as perfectly ordered, and any mixing of its elements on one kind of site, as in a solid solution, would usually lower the conductivity, and greatly if their masses differ widely.", "The conductivity is a mean over directions, for the perfect lattice as it is at 0 K, whether or not that survives to this temperature.", "The force constants were fitted to the forces in 78 randomly displaced supercells, with Born charges found by perturbation theory with r²SCAN.", "The strongest bonds set the cubic forces' share, which says little of a loosely held atom.", "The carriers' medians are weighted by the heat that each mode carries, and that of the free path needn't be the product of the other two. These medians follow whichever modes still carry the heat, so more scattering can raise them.", "The carriers' speed along a direction is only its part that way, and the figures that name no direction are of the mean.", "Branches are counted from the lowest at each wavevector.", "The phonons' mesh has 390 wavevectors, and a listed mode's share of the heat is that of all its equivalent wavevectors together. The modes nearest Γ also stand for the longer waves that the mesh misses, so their shares, and those of the lowest frequencies, depend on the mesh.", "Tunnelling between branches is in the conductivity, and is left out of the shares of the heat and of the medians.", "An element's sites are numbered in the order in which the structure lists them.", "Wavevectors q are in the reciprocal axes of the conventional cell.", "The remaining notes are on the crystal's structure and ground state.", "The gap in r²SCAN is typically 20 to 30% too narrow, by our tests."], "caution": "Some of these results are doubtful; see the notes after them.", "structure": {"cell": {"a": 3.286, "b": 14.198, "c": 10.529}, "sites": [["Sr", "4a", 0, 0.1184, 0], ["Sr", "4a", 0, 0.1324, 0.4251], ["In", "4a", 0, 0.2177, 0.7047], ["Ga", "4a", 0, 0.4948, 0.2376], ["O", "4a", 0, 0.0539, 0.6758], ["O", "4a", 0, 0.2868, 0.0685], ["O", "4a", 0, 0.2955, 0.3385], ["O", "4a", 0, 0.3764, 0.6962], ["O", "4a", 0, 0.5002, 0.9121]], "relaxed_in": "r²SCAN", "starting_structure": "a calculated one from the Alexandria database"}, "values": {"conductivity_W_per_m_K": 2.5, "conductivity_by_axis_W_per_m_K": {"a": 3.6, "b": 2.0, "c": 1.8}, "isotopically_pure_conductivity_W_per_m_K": 2.5, "conductivity_in_100_nm_grains_W_per_m_K": 2.1, "conductivity_by_axis_within_one_100_nm_grain_W_per_m_K": {"a": 3.2, "b": 1.7, "c": 1.5}, "frequency_below_which_heat_is_carried_in_100_nm_grains_cm-1": {"50%": 83, "90%": 213}, "percent_of_heat_by_the_lowest_three_branches_in_100_nm_grains": 45, "lattice_thermal_diffusivity_mm2_per_s": 0.86, "isochoric_heat_capacity_MJ_per_m3_K": 2.88, "heat_carriers": {"median_free_path_nm": 9.8, "median_speed_km_per_s": 2.6, "median_lifetime_ps": 3.2, "percent_of_heat_capacity_that_carries_half_the_heat": 0.97}, "heat_carriers_along_the_best_direction": {"median_speed_km_per_s": 2.0, "median_lifetime_ps": 2.1, "percent_of_heat_capacity_that_carries_half_the_heat": 1.6}, "heat_carriers_along_the_worst_direction": {"median_speed_km_per_s": 1.8, "median_lifetime_ps": 4.1, "percent_of_heat_capacity_that_carries_half_the_heat": 0.42}, "frequency_below_which_heat_is_carried_cm-1": {"50%": 68, "90%": 198}, "percent_of_heat_by_frequency_cm-1": {"0 to 50": 33, "50 to 100": 30, "100 to 150": 18, "150 to 200": 9, "200 to 250": 3, "250 to 300": 1, "300 to 350": 1, "over 350": 4}, "percent_of_heat_by_branch": {"1": 15, "2": 26, "3": 12, "4": 5, "5": 5, "6": 3, "7 to 54": 35}, "modes_that_carry_the_most_heat": [{"branch": 2, "at": "q = (0, 1/3, 0)", "equivalent_wavevectors": 2, "frequency_cm-1": 26, "speed_km_per_s": 3.3, "lifetime_ps": 32, "percent_of_heat": 3.0}, {"branch": 2, "at": "q = (1/13, 0, 0)", "equivalent_wavevectors": 2, "frequency_cm-1": 26, "speed_km_per_s": 3.4, "lifetime_ps": 30, "percent_of_heat": 3.0}, {"branch": 3, "at": "q = (1/13, 0, 0)", "equivalent_wavevectors": 2, "frequency_cm-1": 51, "speed_km_per_s": 6.2, "lifetime_ps": 7.1, "percent_of_heat": 2.5}, {"branch": 2, "at": "q = (0, 0, 1/5)", "equivalent_wavevectors": 2, "frequency_cm-1": 19, "speed_km_per_s": 3.0, "lifetime_ps": 39, "percent_of_heat": 2.3}, {"branch": 2, "at": "q = (1/13, 0, 1/5)", "equivalent_wavevectors": 4, "frequency_cm-1": 32, "speed_km_per_s": 3.1, "lifetime_ps": 17, "percent_of_heat": 2.3}, {"branch": 2, "at": "q = (1/13, 1/3, 1/5)", "equivalent_wavevectors": 8, "frequency_cm-1": 43, "speed_km_per_s": 3.2, "lifetime_ps": 8.8, "percent_of_heat": 2.3}, {"branch": 1, "at": "q = (0, 1/3, 0)", "equivalent_wavevectors": 2, "frequency_cm-1": 24, "speed_km_per_s": 2.9, "lifetime_ps": 26, "percent_of_heat": 1.9}, {"branch": 3, "at": "q = (0, 1/3, 0)", "equivalent_wavevectors": 2, "frequency_cm-1": 45, "speed_km_per_s": 5.5, "lifetime_ps": 6.8, "percent_of_heat": 1.9}], "heat_capacity_weighted_anharmonic_linewidth_percent_of_frequency": 4.7, "cubic_forces_at_classical_thermal_displacements_percent_of_harmonic": 25, "four_phonon_percent_of_heat_carrying_phonons_scattering": 14, "tunnelling_percent_of_conductivity": 21}, "ground_state": {"method": "r²SCAN", "program": "dft", "energy_above_hull_meV_per_atom": 21, "magnetic_order": "none"}, "notes_on_the_results": {"notes": ["The conductivity would be 15% higher without four-phonon scattering, and 1% lower in the relaxation-time approximation.", "Our own correction for the longest sound waves, which phono3py's mesh samples poorly, gives 11% of the conductivity.", "The grains' walls are taken to scatter every phonon. The conductivity in grains includes 0.52 W/(m K) of tunnelling, which was calculated again with the walls' scattering added to the modes' widths. The values by axis within one grain include tunnelling.", "Tunnelling isn't calculated again for the mean values without four-phonon scattering and with one isotope of each element, but is held at 0.51 W/(m K).", "By the fitted force constants, the lowest optical mode at Γ is 64 cm⁻¹, with 52% of its kinetic energy on Sr (34% on Sr2 and 18% on Sr1), 31% on In and 12% on O; and the lowest mode of the waves that double the cell, at q = (0, 0, 1/2), is 46 cm⁻¹, moving the atoms mostly along b, with 42% of its kinetic energy on Sr (25% on Sr2 and 17% on Sr1), 30% on In, 17% on O and 12% on Ga. A mode can be low because its atoms are heavy, so these shares needn't show which atom is held most loosely.", "At 600 K its phonons are strongly damped. Heat then also shifts their frequencies, which is left out, and can change the value by a third or more.", "A separate calculation of its harmonic spectrum, by frozen waves, found no imaginary mode at its own wavevectors."]}, "run_times": {"this_property": ["Drawing of randomly displaced supercells: 2 s on 4 vCPUs (AMD EPYC).", "r²SCAN single point, 18 runs: from 10 s to 22 s (both of those: 90 atoms, 2 k-points) on 4 vCPUs, summing to 5.4 min.", "r²SCAN single point, 64 runs: from 4 s (54 atoms, 2×2×2 k-mesh) to 47 s (90 atoms, 2×2×2 k-mesh) on 16 vCPUs, summing to 13 min.", "r²SCAN DFPT permittivity and Born charges with their ground state (18 atoms, 81 k-points, further k-points of its own for the field's response): 18 s on 16 vCPUs (AMD EPYC).", "phono3py and FourPhonon, phonon Boltzmann transport with three-phonon scattering and randomly sampled four-phonon processes, after a fit of force constants to given forces (18 atoms, 390 three-phonon q-points): 4.2 min on 16 vCPUs (AMD EPYC).", "Together these used 5.1 vCPU-hours."]}}